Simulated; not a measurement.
{"series": "Core levels of the products of the adsorption of compounds of Mo on bare CoSi₂(111), ending in a Si–Co–Si trilayer", "what_changes": "the ligands", "about": "These values are gathered from the members' own records, and the series may have further members that aren't given here. A pair of members is compared in the methods that have both. The methods disagree on it if two put it in opposite orders, each by more than any stated margin, and it's otherwise too close to tell if one is within that margin. Signs are counted likewise. A percentage is null where the mean size is within the margin. Agreement between methods doesn't show that they're right.", "quantities": [{"quantity": "Mo 3d5/2 binding energy from the Fermi level, in eV", "methods_and_checks": ["Plane-wave PAW DFT in VASP 6.6.1, as the difference of total energies with and without a core hole, corrected on a surface for the hole's periodic images. Each functional takes the same structure, which r²SCAN+rVV10 in our DFT code relaxed, mostly from a learned potential's proposal. Each element's binding energies are tied to one measured line, so the functionals' agreement on their size shows little, and it's their changes between members that test them. The runs have a frozen core, and on our test molecules r²SCAN's 2p shifts of Al, Si, P and S were on average 6 to 7% larger than all-electron PySCF's, by up to 0.6 eV, and some metals' were off by as large a share or more. A small shift whose initial- and final-state parts nearly cancel can be off by a larger one. A member with unlike atoms of an element gives the sort that its note names. Unless the quantity names an element, that atom can be of another element from one member to the next, as the one that binds comes first. Outside metals each face has its own zero, its vacuum level, so a change of binding energy between faces includes that of their potentials, and spectra wouldn't show it as it stands. Members can differ in their site and coverage, and their own records have the known errors."], "members": [{"member": "MoOCl4", "note": "3d5/2 of Mo in Cl2MoO, bonded to O and 2 Cl, and to 3 Si and 2 Co of the surface; its sort is unchecked against measurements", "r²SCAN": 228.43, "RPBE": 228.35, "PBEsol": 228.33}, {"member": "MoCl5", "note": "3d5/2 of Mo in Cl3Mo, bonded to 3 Cl, and to 4 Si and 3 Co of the surface; its sort is unchecked against measurements", "r²SCAN": 227.53, "RPBE": 227.5, "PBEsol": 227.49}, {"member": "MoF6", "note": "3d5/2 of Mo in F4Mo, bonded to 4 F, and to Co of the surface; its sort is unchecked against measurements", "r²SCAN": 229.99, "RPBE": 229.84, "PBEsol": 229.83}, {"member": "Mo(CO)6", "note": "", "r²SCAN": 228.06, "RPBE": 228.08, "PBEsol": 228.05}], "agreement": {"margin": 0.1, "all methods": {"on_each_member's_sign": {"agree": 4, "disagree": 0}, "on_each_pair's_order": {"agree": 6, "disagree": 0}}, "RPBE against r²SCAN": {"on_each_member's_sign": {"agree": 4, "disagree": 0}, "on_each_pair's_order": {"agree": 6, "disagree": 0}, "mean_difference": -0.06, "mean_absolute_difference_as_percent_of_the_mean_size": 0.0, "mean_absolute_difference_in_changes_between_members_as_percent_of_their_mean_size": 7.2}, "PBEsol against r²SCAN": {"on_each_member's_sign": {"agree": 4, "disagree": 0}, "on_each_pair's_order": {"agree": 6, "disagree": 0}, "mean_difference": -0.0775, "mean_absolute_difference_as_percent_of_the_mean_size": 0.0, "mean_absolute_difference_in_changes_between_members_as_percent_of_their_mean_size": 6.6}}}, {"quantity": "shift of the named atom's line from the free molecule's, in eV", "methods_and_checks": ["Plane-wave PAW DFT in VASP 6.6.1, as the difference of total energies with and without a core hole, corrected on a surface for the hole's periodic images. Each functional takes the same structure, which r²SCAN+rVV10 in our DFT code relaxed, mostly from a learned potential's proposal. Each element's binding energies are tied to one measured line, so the functionals' agreement on their size shows little, and it's their changes between members that test them. The runs have a frozen core, and on our test molecules r²SCAN's 2p shifts of Al, Si, P and S were on average 6 to 7% larger than all-electron PySCF's, by up to 0.6 eV, and some metals' were off by as large a share or more. A small shift whose initial- and final-state parts nearly cancel can be off by a larger one. A member with unlike atoms of an element gives the sort that its note names. Unless the quantity names an element, that atom can be of another element from one member to the next, as the one that binds comes first. Outside metals each face has its own zero, its vacuum level, so a change of binding energy between faces includes that of their potentials, and spectra wouldn't show it as it stands. Members can differ in their site and coverage, and their own records have the known errors."], "members": [{"member": "MoOCl4", "note": "3d5/2 of Mo in Cl2MoO, bonded to O and 2 Cl, and to 3 Si and 2 Co of the surface; counted from free MoOCl4's Mo bonded to O and 4 Cl; its sort is unchecked against measurements", "r²SCAN": -6.36, "RPBE": -6.15, "PBEsol": -6.0}, {"member": "MoF6", "note": "3d5/2 of Mo in F4Mo, bonded to 4 F, and to Co of the surface; counted from free MoF6's Mo bonded to 6 F; its sort is unchecked against measurements", "r²SCAN": -8.39, "RPBE": -8.02, "PBEsol": -7.88}, {"member": "Mo(CO)6", "note": "", "r²SCAN": -1.49, "RPBE": -1.57, "PBEsol": -1.55}], "agreement": {"margin": 0.1, "all methods": {"on_each_member's_sign": {"agree": 3, "disagree": 0}, "on_each_pair's_order": {"agree": 3, "disagree": 0}}, "RPBE against r²SCAN": {"on_each_member's_sign": {"agree": 3, "disagree": 0}, "on_each_pair's_order": {"agree": 3, "disagree": 0}, "mean_difference": 0.167, "mean_absolute_difference_as_percent_of_the_mean_size": 4.1, "mean_absolute_difference_in_changes_between_members_as_percent_of_their_mean_size": 6.5}, "PBEsol against r²SCAN": {"on_each_member's_sign": {"agree": 3, "disagree": 0}, "on_each_pair's_order": {"agree": 3, "disagree": 0}, "mean_difference": 0.27, "mean_absolute_difference_as_percent_of_the_mean_size": 5.7, "mean_absolute_difference_in_changes_between_members_as_percent_of_their_mean_size": 8.3}}}, {"quantity": "Cl 2p3/2 binding energy from the Fermi level, in eV", "methods_and_checks": ["Plane-wave PAW DFT in VASP 6.6.1, as the difference of total energies with and without a core hole, corrected on a surface for the hole's periodic images. Each functional takes the same structure, which r²SCAN+rVV10 in our DFT code relaxed, mostly from a learned potential's proposal. Each element's binding energies are tied to one measured line, so the functionals' agreement on their size shows little, and it's their changes between members that test them. The runs have a frozen core, and on our test molecules r²SCAN's 2p shifts of Al, Si, P and S were on average 6 to 7% larger than all-electron PySCF's, by up to 0.6 eV, and some metals' were off by as large a share or more. A small shift whose initial- and final-state parts nearly cancel can be off by a larger one. A member with unlike atoms of an element gives the sort that its note names. Unless the quantity names an element, that atom can be of another element from one member to the next, as the one that binds comes first. Outside metals each face has its own zero, its vacuum level, so a change of binding energy between faces includes that of their potentials, and spectra wouldn't show it as it stands. Members can differ in their site and coverage, and their own records have the known errors."], "members": [{"member": "MoOCl4", "note": "2p3/2 of Cl, bonded to Si and Co of the surface; its sort is unchecked against measurements", "r²SCAN": 198.85, "RPBE": 198.86, "PBEsol": 198.91}, {"member": "MoCl5", "note": "2p3/2 of Cl, bonded to Si and Co of the surface; its sort is unchecked against measurements", "r²SCAN": 198.77, "RPBE": 198.78, "PBEsol": 198.83}], "agreement": {"margin": 0.1, "all methods": {"on_each_member's_sign": {"agree": 2, "disagree": 0}, "on_each_pair's_order": {"agree": 0, "disagree": 0, "too_close_to_tell": 1}}, "RPBE against r²SCAN": {"on_each_member's_sign": {"agree": 2, "disagree": 0}, "on_each_pair's_order": {"agree": 0, "disagree": 0, "too_close_to_tell": 1}, "mean_difference": 0.01, "mean_absolute_difference_as_percent_of_the_mean_size": 0.0, "mean_absolute_difference_in_changes_between_members_as_percent_of_their_mean_size": null}, "PBEsol against r²SCAN": {"on_each_member's_sign": {"agree": 2, "disagree": 0}, "on_each_pair's_order": {"agree": 0, "disagree": 0, "too_close_to_tell": 1}, "mean_difference": 0.06, "mean_absolute_difference_as_percent_of_the_mean_size": 0.0, "mean_absolute_difference_in_changes_between_members_as_percent_of_their_mean_size": null}}}, {"quantity": "O 1s binding energy from the Fermi level, in eV", "methods_and_checks": ["Plane-wave PAW DFT in VASP 6.6.1, as the difference of total energies with and without a core hole, corrected on a surface for the hole's periodic images. Each functional takes the same structure, which r²SCAN+rVV10 in our DFT code relaxed, mostly from a learned potential's proposal. Each element's binding energies are tied to one measured line, so the functionals' agreement on their size shows little, and it's their changes between members that test them. The runs have a frozen core, and on our test molecules r²SCAN's 2p shifts of Al, Si, P and S were on average 6 to 7% larger than all-electron PySCF's, by up to 0.6 eV, and some metals' were off by as large a share or more. A small shift whose initial- and final-state parts nearly cancel can be off by a larger one. A member with unlike atoms of an element gives the sort that its note names. Unless the quantity names an element, that atom can be of another element from one member to the next, as the one that binds comes first. Outside metals each face has its own zero, its vacuum level, so a change of binding energy between faces includes that of their potentials, and spectra wouldn't show it as it stands. Members can differ in their site and coverage, and their own records have the known errors."], "members": [{"member": "MoOCl4", "note": "1s of O in Cl2MoO, bonded to Mo, and to Si and Co of the surface; its sort is unchecked against measurements", "r²SCAN": 530.5, "RPBE": 530.53, "PBEsol": 530.75}, {"member": "Mo(CO)6", "note": "1s of O in CO, bonded to C; its sort is unchecked against measurements", "r²SCAN": 531.93, "RPBE": 531.9, "PBEsol": 532.02}], "agreement": {"margin": 0.1, "all methods": {"on_each_member's_sign": {"agree": 2, "disagree": 0}, "on_each_pair's_order": {"agree": 1, "disagree": 0}}, "RPBE against r²SCAN": {"on_each_member's_sign": {"agree": 2, "disagree": 0}, "on_each_pair's_order": {"agree": 1, "disagree": 0}, "mean_difference": 0.0, "mean_absolute_difference_as_percent_of_the_mean_size": 0.0, "mean_absolute_difference_in_changes_between_members_as_percent_of_their_mean_size": 4.2}, "PBEsol against r²SCAN": {"on_each_member's_sign": {"agree": 2, "disagree": 0}, "on_each_pair's_order": {"agree": 1, "disagree": 0}, "mean_difference": 0.17, "mean_absolute_difference_as_percent_of_the_mean_size": 0.0, "mean_absolute_difference_in_changes_between_members_as_percent_of_their_mean_size": 11.2}}}, {"quantity": "shift from the substrate's own line, of a surface atom that the species has changed, in eV", "methods_and_checks": ["Plane-wave PAW DFT in VASP 6.6.1, as the difference of total energies with and without a core hole, corrected on a surface for the hole's periodic images. Each functional takes the same structure, which r²SCAN+rVV10 in our DFT code relaxed, mostly from a learned potential's proposal. Each element's binding energies are tied to one measured line, so the functionals' agreement on their size shows little, and it's their changes between members that test them. The runs have a frozen core, and on our test molecules r²SCAN's 2p shifts of Al, Si, P and S were on average 6 to 7% larger than all-electron PySCF's, by up to 0.6 eV, and some metals' were off by as large a share or more. A small shift whose initial- and final-state parts nearly cancel can be off by a larger one. A member with unlike atoms of an element gives the sort that its note names. Unless the quantity names an element, that atom can be of another element from one member to the next, as the one that binds comes first. Outside metals each face has its own zero, its vacuum level, so a change of binding energy between faces includes that of their potentials, and spectra wouldn't show it as it stands. Members can differ in their site and coverage, and their own records have the known errors."], "members": [{"member": "MoOCl4", "note": "2p3/2 of surface Co bonded to 7 Si, and to Cl and Mo of the species; its sort is unchecked against measurements", "r²SCAN": -0.09, "RPBE": -0.12, "PBEsol": -0.09}, {"member": "MoCl5", "note": "2p3/2 of surface Co bonded to 7 Si, and to Cl and Mo of the species; its sort is unchecked against measurements", "r²SCAN": -0.14, "RPBE": -0.17, "PBEsol": -0.15}, {"member": "MoF6", "note": "2p3/2 of surface Si bonded to 3 Co and 3 Si, and to F of the species; its sort is unchecked against measurements", "r²SCAN": 1.09, "RPBE": 0.98, "PBEsol": 0.96}, {"member": "Mo(CO)6", "note": "2p3/2 of surface Co bonded to 7 Si, and to C of the species; its sort is unchecked against measurements", "r²SCAN": 0.54, "RPBE": 0.5, "PBEsol": 0.5}], "agreement": {"margin": 0.1, "all methods": {"on_each_member's_sign": {"agree": 3, "disagree": 0, "too_close_to_tell": 1}, "on_each_pair's_order": {"agree": 5, "disagree": 0, "too_close_to_tell": 1}}, "RPBE against r²SCAN": {"on_each_member's_sign": {"agree": 3, "disagree": 0, "too_close_to_tell": 1}, "on_each_pair's_order": {"agree": 5, "disagree": 0, "too_close_to_tell": 1}, "mean_difference": -0.0525, "mean_absolute_difference_as_percent_of_the_mean_size": 11.3, "mean_absolute_difference_in_changes_between_members_as_percent_of_their_mean_size": 5.8}, "PBEsol against r²SCAN": {"on_each_member's_sign": {"agree": 3, "disagree": 0, "too_close_to_tell": 1}, "on_each_pair's_order": {"agree": 5, "disagree": 0, "too_close_to_tell": 1}, "mean_difference": -0.045, "mean_absolute_difference_as_percent_of_the_mean_size": 9.7, "mean_absolute_difference_in_changes_between_members_as_percent_of_their_mean_size": 9.7}}}]}